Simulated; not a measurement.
{"formula": "Pt5Zn2Al", "space_group": "Pbam", "property": "relaxed structure and formation energy", "method": {"name": "r²SCAN", "program": "our DFT code", "known_error": "On alloys and other crystals with few anions or none in our tests, it missed measured formation enthalpies by 0.05 eV per atom and volumes by 1.5% on average. Its competing phases and elements may have used any of our builds. Put on one zero, their energies agreed within 0.13 meV per atom in nine of ten, but about one magnetic run in fifty ended in another state."}, "notes": ["A learned potential took the relaxation's first steps, and DFT finished it. No distortion of lower symmetry was looked for, except any that an order of spins or orbitals brings, so the crystal may be unstable against one.", "The values with spin–orbit coupling rest on a further run, with no atom moved. All the others leave it out. In our tests on six compounds, our DFT code and VASP differed by 0.01 eV per atom on average in the coupling's effect on the formation energy.", "The hull is built from a list of measured and predicted phases of these elements, in the same method. Most of those were relaxed by a learned potential and then loosely by DFT, which in a few left the potential's cell as it was.", "In our tests the cohesive energies of 22 transition metals missed by 0.4 eV per atom on average, and a compound carries its elements' errors in proportion.", "The states at the Fermi level are averaged over about 0.1 eV.", "A label such as Pt1 counts that element's sites, in the structure's order.", "The formation energy is relative to fcc Pt, hcp Zn and fcc Al.", "Our list of phases has no other structure of this formula, so none was compared."], "values": {"formation_energy_eV_per_atom": -0.672, "energy_above_hull_meV_per_atom": 12, "cohesive_energy_eV_per_atom": 5.04, "band_gap_eV": 0.0, "states_at_fermi_level_per_eV_per_atom": 0.38, "unenhanced_sommerfeld_coefficient_mJ_per_K2_per_mol_of_atoms": 0.9, "density_g_per_cm3": 16.21, "volume_Å3_per_atom": 14.51, "magnetic_order": "none", "formation_energy_with_spin_orbit_eV_per_atom": -0.638, "band_gap_with_spin_orbit_eV": 0.0, "states_at_fermi_level_with_spin_orbit_per_eV_per_atom": 0.36, "dimensions_of_bonding": 3, "is_polar": false, "nearest_neighbours_Å": {"Pt–Al": 2.54, "Pt–Zn": 2.64}, "neighbours": {"Pt1": "4 Zn at 2.68 Å, 2 Al at 2.71 Å and 6 Pt (2 at 2.83 and 4 at 2.84 Å) [cuboctahedron]", "Pt2": "1 Al at 2.55 Å, 4 Zn (2 at 2.64 and 2 at 2.77 Å) and 7 Pt (2 at 2.72, 3 at 2.83 and 2 at 2.91 Å) [cuboctahedron]", "Pt3": "2 Al at 2.54 Å, 4 Zn at 2.66 to 2.80 Å and 6 Pt (2 at 2.83, 2 at 2.84 and 2 at 2.91 Å)", "Zn": "10 Pt at 2.64 to 2.80 Å and 2 Al at 3.03 Å [cuboctahedron]", "Al": "8 Pt (4 at 2.54, 2 at 2.55 and 2 at 2.71 Å) and 4 Zn at 3.03 Å [distorted cuboctahedron]"}, "shortest_distances_of_other_pairs_Å": {"Zn–Zn": 3.56}, "lowest_mixture_of_other_formulas": [{"formula": "Pt3Al", "space_group": "P4/mbm", "share_of_atoms": 0.5, "formation_energy_eV_per_atom": -0.736, "structure_is_from": "the Materials Project"}, {"formula": "PtZn", "space_group": "P4/mmm", "share_of_atoms": 0.5, "formation_energy_eV_per_atom": -0.632, "structure_is_from": "the Materials Project"}], "energy_above_that_mixture_meV_per_atom": 12}, "structure": {"cell": {"a": 5.418, "b": 10.655, "c": 4.021}, "sites": [["Pt", "2a", 0, 0, 0], ["Pt", "4g", 0.0688, 0.2634, 0], ["Pt", "4h", 0.1958, 0.607, 0.5], ["Zn", "4h", 0.1821, 0.8611, 0.5], ["Al", "2c", 0, 0.5, 0]], "relaxed_in": "r²SCAN", "before_relaxation": {"source": "a calculated one from the Alexandria database", "space_group": "Pbam", "cell": {"a": 5.47, "b": 10.716, "c": 4.07}, "sites": [["Pt", "2a", 0, 0, 0], ["Pt", "4g", 0.0726, 0.263, 0], ["Pt", "4h", 0.1929, 0.6066, 0.5], ["Zn", "4h", 0.1792, 0.8607, 0.5], ["Al", "2c", 0, 0.5, 0]]}}, "notes_on_the_results": {"notes": ["The relaxed crystal is itself among the listed phases, one from Alexandria.", "No lower state came from starting with parallel spins."]}, "run_times": {"relaxation_and_ground_state": ["The learned potential PET-MAD, first guess at the structure, which DFT may not use (16 atoms): 12 s on 4 vCPUs (AMD EPYC).", "Our DFT code, r²SCAN single point, 2 runs (16 atoms): 18 s (140 k-points, light settings) and 24 s (48 k-points, spin-polarised) on 4 vCPUs (AMD EPYC).", "Our DFT code, r²SCAN single point, 3 runs (16 atoms): from 10 s (140 k-points, spin-polarised, light settings) to 14 s (378 k-points) on 16 vCPUs (AMD EPYC), summing to 37 s.", "Our DFT code, r²SCAN relaxation (16 atoms, 180 k-points, 6 steps): 18 s on 16 vCPUs (AMD EPYC).", "Our DFT code, r²SCAN single point with band energies (16 atoms, 192 k-points, bands at 183 k-points): 24 s on 16 vCPUs (AMD EPYC).", "Our DFT code, r²SCAN single point with density of states (16 atoms, 108 k-points, 864-point k-mesh for the density of states): 18 s on 16 vCPUs (AMD EPYC).", "Our DFT code, r²SCAN+SOC single point with density of states (16 atoms, 108 k-points, 864-point k-mesh for the density of states): 67 s on 16 vCPUs (AMD EPYC).", "Together these used 47 vCPU-minutes."]}}